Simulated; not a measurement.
{"subject": "Diffusion of one Ru adatom on one layer of pseudomorphic Ru on Rh(111)", "series": ["Adatoms on one layer of pseudomorphic Ru on Rh(111), in which the adatom changes", "Ru adatoms on Rh(111), with a pseudomorphic cap beneath them, in which the cap changes"], "substrate": "The cell has Rh₄₈Ru₁₆ and one adatom, in 10.69 × 10.69 Å at 60°, and is 22.1 Å high. It was cut from the fcc crystal (a = 3.780 Å in PBEsol), with close-packed rows along x, and its lowest 32 atoms are held. The added element's arrangement is a chosen model, begun on the sites that continue the metal's own stacking, and wasn't compared with others, such as mixed, clustered or misfitted ones. The clean slab was relaxed in each semilocal method, also from one random shake, which found nothing lower by over 0.02 eV. No other reconstruction was tried, whatever the real face does.", "method": {"PBEsol": "Plane-wave PAW in the DFT code, with a cutoff of 420 eV (the middle of a smooth one), 3 × 3 k-points centred on Γ, Gaussian smearing of 0.15 eV extrapolated to zero, and a dipole correction. Sites and saddles were run without spin, unless a test of each found a lower magnetic state. Each site and saddle is converged to 0.03 eV/Å on DFT's own forces, and each saddle's DFT curvature along its path is negative or nearly zero, unless a doubt says otherwise. Forces had an SCF tolerance of 1e-6 eV an atom, which is looser than the default. Each energy had the default, and the program's search for lower electronic states. In a magnetic slab that search keeps the order of the slab's moments.", "r²SCAN+rVV10": "Converged in the same way at its own lattice constant (+0.2%), with a cutoff of 450 eV. Its points began at PBEsol's, and it had no search of its own for other sites or paths.", "RPBE": "Converged in the same way at its own lattice constant (+1.9%), with a cutoff of 420 eV. Its points began at PBEsol's, and it had no search of its own for other sites or paths.", "search": "The learned potential PET-MAD-S v1.6.0 and then PET-OMAD-S v1.0.0, corrected to this case's 17 PBEsol points, proposed the structures. From 6 unlike places it found 2 sites and traced 2 paths between sites, and 4 exchanges with one surface atom, of which DFT followed the lowest if it came within about 0.6 eV of the hops. Every energy here is DFT's, but which sites a saddle joins, and the stability of each point in other directions, rest on that corrected potential. An exchange that DFT didn't follow can still end far below the adatom's lowest site.", "left_out": "The energies have no zero-point or thermal part, and no spin–orbit coupling. The cell is neutral, and the surface has no defects but those named."}, "known_errors": ["No measurement on a strained, capped, alloyed or partly covered metal was compared. Against 87 measured barriers on flat faces, mostly of metals, r²SCAN+rVV10's median error is 26% (0.08 eV), more often too high than too low, which misses our mark of 20%. Between cases that share an adatom or a substrate and differ by over 0.1 eV, it has the right order in 169 of 186 pairs, with a mean error of 47% of the mean difference. The measurements have errors too, and those of different laboratories sometimes differ severalfold. On the 67 that all three have, the median errors are 25% in r²SCAN+rVV10, 26% in PBEsol and 19% in RPBE.", "Against 26 measured adsorption energies of metal atoms, nearly all on metals, r²SCAN+rVV10's median error is 26% (0.53 eV; always guessing the measured median gives 15%), and it binds too strongly in 21. That misses our mark of 10%.", "A harder search from other starts, begun on another potential, was made for 24 random cases of this sort. It changed none of 31 barriers by over 0.03 eV, and 2 more had a value in only one of the searches. Rearranged structures are only met by chance, and it met one over 0.1 eV below the usual search's lowest in 1 of those cases. In one its lowest site was 1.6 eV (20%) higher.", "In 15 random cases on flat metals, two more layers with a finer k-mesh and more vacuum changed barriers by a mean of 0.01 eV (2% of their mean size) and at most 0.03 eV, and adsorption energies by a mean of 0.04 eV (1% or less of their mean size) and at most 0.14 eV. In 1 case the larger cell gave no barrier. In one more the two cells' lowest sites were unlike structures, 2.8 eV apart.", "In 11 random cases on flat metals, a wider cell changed barriers by a mean of 0.01 eV (3% of their mean size) and at most 0.07 eV, and adsorption energies by a mean of 0.04 eV (1% of their mean size) and at most 0.11 eV. In one more the two cells' lowest sites were unlike structures, 1.1 eV apart."], "meanings": "An adsorption energy is from the clean slab and the free atom, and is negative where the atom binds. A barrier for hopping is the highest saddle on the lowest route that was found from the adatom's lowest site to a copy of it, less that site's energy. A structure counts as rearranged, and not as a site, if an atom of the slab has left its place, or if the adatom lies over 2 Å below where it would touch the slab from above (by covalent radii).", "doubts": ["Some of these results are doubtful; see the notes after them."], "energies_eV": {"barrier for hopping, in the easiest direction": {"PBEsol": 0.5, "r²SCAN+rVV10": 0.414, "RPBE": 0.452}, "adsorption energy": {"PBEsol": -6.521, "r²SCAN+rVV10": -5.57, "RPBE": -5.074}}, "agreement_between_methods": ["The barrier for hopping spans 0.086 eV among these 3 methods, or 19% of their mean size.", "The adsorption energy spans 1.447 eV among these 3 methods, or 25% of their mean size.", "They agree on the sign of each energy that more than one of them gives."], "rates_per_second": {"about": "At 25, 100, 250 and 400 °C, for crossing one copy of that saddle from the site that its barrier counts from, by transition-state theory with no tunnelling or recrossing. Every method takes PBEsol's prefactors, which treat the adatom alone, on a held slab, as a quantum harmonic oscillator. The prefactors haven't been checked against measurements, and an error of 0.1 eV in a barrier changes a rate 49-fold at 25 °C and 5.6-fold at 400 °C.", "hopping, in the easiest direction": {"prefactor": "3.3e12, 3.2e12, 3.2e12, 3.2e12 (from vibrations of 3.5, 3.6 and 6.7 THz at the site, and 3.9 and 6.6 THz across the saddle)", "PBEsol": "1.2e4, 5.7e5, 4.9e7, 5.8e8", "r²SCAN+rVV10": "3.3e5, 8.3e6, 3.3e8, 2.6e9", "RPBE": "7.5e4, 2.6e6, 1.4e8, 1.3e9", "fastest_over_slowest": "28, 15, 6.7, 4.4"}}, "routes_in_PBEsol": {"barrier for hopping, in the easiest direction": "Routes of this height span the whole plane. On the corrected potential one of them has 2 moves, of 1.5 and 1.5 Å, and advances by (1.3, 2.3) Å."}, "sites_and_saddles_in_PBEsol": {"lowest site": {"place": "an hcp hollow (above an atom of the second layer)", "nearest_neighbours_A": "3 Ru at 2.34", "height_over_the_clean_slab's_outermost_atom_A": 1.67, "most_displaced_atom_of_the_slab": "Ru, by 0.17 Å", "adatom's_Bader_charge_e": -0.01, "adatom's_Hirshfeld_moment_muB": 0.0, "change_in_the_work_function_eV": -0.49, "atoms_around_the_adatom_A": "Ru 0.00 0.00 0.00; Ru 1.48 0.85 -1.61; Ru -1.48 0.85 -1.61; Ru 0.00 -1.71 -1.61; Ru -2.69 -1.55 -1.66; Ru 0.00 3.11 -1.66; Ru 2.69 -1.55 -1.66; Rh 0.00 0.00 -3.74"}, "saddle of the hop": {"energy_over_the_lowest_site_eV": 0.5, "place": "a bridge", "nearest_neighbours_A": "2 Ru at 2.28, 1 Ru at 2.72", "height_over_the_clean_slab's_outermost_atom_A": 1.74, "most_displaced_atom_of_the_slab": "Ru, by 0.20 Å", "adatom's_Bader_charge_e": -0.01, "adatom's_Hirshfeld_moment_muB": 0.0, "change_in_the_work_function_eV": -0.5, "adatom's_rough_share_of_the_motion_along_the_path": 0.85, "atoms_around_the_adatom_A": "Ru 0.00 0.00 0.00; Ru -0.88 -1.25 -1.69; Ru 0.64 1.39 -1.69; Ru 1.88 -1.08 -1.64; Ru -2.17 1.25 -1.69; Ru 0.53 -3.42 -1.73; Ru 3.23 1.25 -1.73; Rh -0.81 0.47 -3.82; Ru -3.50 -1.09 -1.75; Ru -0.81 3.57 -1.75"}, "other site 1": {"energy_over_the_lowest_site_eV": 0.236, "place": "an fcc hollow (above no atom of the second layer)", "nearest_neighbours_A": "3 Ru at 2.33", "height_over_the_clean_slab's_outermost_atom_A": 1.67, "most_displaced_atom_of_the_slab": "Ru, by 0.21 Å", "adatom's_Bader_charge_e": -0.01, "adatom's_Hirshfeld_moment_muB": 0.0, "change_in_the_work_function_eV": -0.45, "atoms_around_the_adatom_A": "Ru 0.00 0.00 0.00; Ru -1.49 -0.86 -1.56; Ru 1.49 -0.86 -1.56; Ru 0.00 1.72 -1.56; Ru 2.70 1.56 -1.66; Ru -2.70 1.56 -1.66; Ru 0.00 -3.12 -1.66; Rh 1.32 0.76 -3.74; Rh 0.00 -1.53 -3.74; Rh -1.32 0.76 -3.74"}}, "clean_surface": {"work_function_eV": {"PBEsol": 5.34, "r²SCAN+rVV10": 5.33, "RPBE": 5.01}, "top_layer's_d_band_centre_from_the_Fermi_level_eV": {"PBEsol": {"Ru": -1.47}}, "largest_Hirshfeld_moment_of_an_atom_muB": {"PBEsol": 0.0, "r²SCAN+rVV10": 0.3, "RPBE": 0.0}}, "free_atom": {"moment_muB": {"PBEsol": 4.0, "r²SCAN+rVV10": 4.0, "RPBE": 4.0}}, "notes_on_the_results": {"doubts": ["For the lowest site and saddle of the hop, the program warned in r²SCAN+rVV10 that it couldn't confirm the electronic state as the lowest.", "The methods give the adatom unlike spins at its lowest site, with 0.0 μB in PBEsol, 1.1 μB in r²SCAN+rVV10 and 0.0 μB in RPBE.", "The clean slab is magnetic in r²SCAN+rVV10 (up to 0.30 μB on an atom), but not in PBEsol and RPBE. That magnetism may be an error of the functional, which its values then carry."]}, "run_times": ["r²SCAN+rVV10 relaxation of a bulk metal in the DFT code (1 atoms): 9 s on 8 vCPUs (AMD EPYC).", "r²SCAN+rVV10 relaxation of a clean slab (64 atoms): 1,303 s on 16 vCPUs (AMD EPYC).", "PBEsol relaxation of a bulk metal in the DFT code (1 atoms): 8 s on 8 vCPUs (AMD EPYC).", "PBEsol relaxation of a clean slab, 2 runs (64 atoms): 93 to 196 s each on 16 vCPUs (AMD EPYC).", "search for sites and paths on the learned potential PET-MAD-S v1.6.0 (65 atoms): 216 s on 8 vCPUs (AMD EPYC).", "PBEsol single points that steer the search in the DFT code, 2 runs (65 atoms): 119 to 215 s each on 16 vCPUs (AMD EPYC, Intel Xeon).", "search for sites and paths on the learned potential PET-OMAD-S v1.0.0, corrected to the DFT points so far, 2 runs (65 atoms): 114 to 117 s each on 8 vCPUs (AMD EPYC).", "PBEsol points that settle a minimum, and its search for lower states, in the DFT code, 2 runs (65 atoms): 245 to 320 s each on 16 vCPUs (AMD EPYC, Intel Xeon).", "PBEsol points that settle a saddle, and its search for lower states, in the DFT code (65 atoms): 420 s on 16 vCPUs (Intel Xeon).", "PBEsol single point of a clean slab, with the search for lower states, in the DFT code (64 atoms): 191 s on 16 vCPUs (AMD EPYC).", "PBEsol states of a free atom in the DFT code (1 atoms): 14 s on 8 vCPUs (AMD EPYC).", "PBEsol single points for the adatom's vibrations in the DFT code, 2 runs (65 atoms): 176 to 218 s each on 16 vCPUs (Intel Xeon).", "r²SCAN+rVV10 single point of a clean slab, with the search for lower states, in the DFT code (64 atoms): 303 s on 16 vCPUs (AMD EPYC).", "r²SCAN+rVV10 states of a free atom in the DFT code (1 atoms): 40 s on 8 vCPUs (AMD EPYC).", "r²SCAN+rVV10 points that settle a minimum, and its search for lower states, in the DFT code, 2 runs (65 atoms): 1,063 to 2,395 s each on 16 vCPUs (Intel Xeon).", "r²SCAN+rVV10 points that settle a saddle, and its search for lower states, in the DFT code (65 atoms): 880 s on 16 vCPUs (AMD EPYC).", "RPBE relaxation of a bulk metal in the DFT code (1 atoms): 8 s on 8 vCPUs (AMD EPYC).", "RPBE relaxation of a clean slab, 2 runs (64 atoms): 73 to 371 s each on 16 vCPUs (AMD EPYC).", "RPBE single point of a clean slab, with the search for lower states, in the DFT code (64 atoms): 438 s on 16 vCPUs (AMD EPYC).", "RPBE states of a free atom in the DFT code (1 atoms): 16 s on 8 vCPUs (AMD EPYC).", "RPBE points that settle a minimum, and its search for lower states, in the DFT code, 2 runs (65 atoms): 234 to 436 s each on 16 vCPUs (AMD EPYC).", "RPBE points that settle a saddle, and its search for lower states, in the DFT code (65 atoms): 886 s on 16 vCPUs (AMD EPYC)."]}